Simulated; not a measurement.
{"material": "rutile TiO₂ with 2 Ga for Ti and 1 O vacancy in 8 formula units, in the lowest arrangement found, as a (110) film clamped to the lattice of IrO₂", "wanted": "its permittivity, soft modes and gap, as a capacitor's dielectric", "series": ["rutile TiO₂ with 2 M for Ti and 1 O vacancy in 8 formula units, in the lowest arrangement found, as a (110) film clamped to the lattice of IrO₂: M changes", "rutile TiO₂ with 2 Ga for Ti and 1 O vacancy in 8 formula units, in the lowest arrangement found, as a (110) film clamped to the lattice of an electrode: the electrode changes", "rutile TiO₂ with 2 Ga for Ti and 1 O vacancy in 8 formula units, in the lowest arrangement found, as a (hkl) film clamped to the lattice of IrO₂: the film's plane changes"], "method": "Plane-wave PAW DFT in VASP 6.6.1 (a patched build, r10), at 0 K and without spin, in a neutral periodic cell, Ti₆Ga₂O₁₅. It has a cutoff of 600 eV, mostly the GW potentials, a correction for Pulay stress, and 16 k-points, moved a quarter of a step off Γ. The learned potential PET-MAD relaxed all 16 distinct arrangements of the added and missing atoms, and the film keeps the stress-free cell's. It then searched for distortions from 33 shaken starts, and PBEsol relaxed its lowest minimum. The arrangements had two searches, of which the second and longer favoured symmetric ones, and replaced the first only if PBEsol put it 3 meV per formula unit lower. As the cell repeats, its added Ga atoms form endless rows of sites under 4.7 Å apart. Each functional relaxed the atoms and the lattice itself, and went on downhill wherever a vibration at Γ was unstable, alone or with a strain, whose stiffness was taken from the learned potential. So only distortions with this cell's period were tried. The film is a bulk cell with no surfaces, which can stretch and shear out of its plane. Its strain is counted from the stress-free cell's lattice in the same functional, with the shear that its dopants' order gives it, and is positive in tension. The electrode gives only its lattice, which is relaxed in that functional without spin. The misfit is between the two crystals' lattices, each averaged to its ideal phase's symmetry. Force constants are by central differences: along all 66 directions in PBEsol, and along the soft and polar ones (10 in r²SCAN+rVV10 and 12 in the LDA) in the others, with PBEsol's between the rest. Optical permittivities and Born charges are by perturbation theory, which VASP doesn't have for meta-GGAs. So each permittivity that is labelled r²SCAN+rVV10 has that functional's structure and forces, but PBEsol's optical part and Born charges on that structure. For fields of 1 MV/cm, the atoms are relaxed at fixed strain under the field's forces on their zero-field Born charges, with the symmetry that the field leaves. Gaps are on a finer mesh through Γ. A hybrid's is for the r²SCAN+rVV10 structure, as PBEsol's gap there plus the hybrid's change from it on a coarse mesh. The dielectric-dependent hybrid is PBE0 with its share of exact exchange set to 1 over PBEsol's mean optical permittivity there. In r²SCAN+rVV10 the force on an atom of Ga has a numerical ripple as it crosses the real-space grid. That was measured by sliding the whole crystal rigidly, at one k-point, and taken off the force constants, though some of it remains in the structure and in the values in a field. ", "definitions": "Permittivities are relative and at fixed strain, for one domain with classical ions at 0 K, and have no part from moving walls, hopping defects or carriers. a, b and c are the conventional axes of the ideal rutile structure, as this cell deforms them. Where it shears them, values along a, b and c are along the three perpendicular directions that lie nearest to them. A mean is a third of the trace. A numerical range is for every force constant being 0.1 eV/Å² stiffer or softer, and a permittivity is given as over a value where a direction that carries a dipole is too flat to resolve. The permittivity between two fields is the change in electric displacement over the change in field, each applied to the relaxed cell. An axis's soft mode is the lowest transverse vibration that gives at least a tenth of the ions' permittivity along it, or else the one that gives most. Where several give about a tenth, a slight change in the forces can change which that is. Even with no strain, a film's plane can split equal vibrations, and so their share. A negative frequency is an imaginary one. A polar distortion is one that allows a polarisation which the ions on their ideal sites wouldn't, and may be only a dopant's off-centring. Shifts are from the nearest ideal sites, less the anions' mean shift. Their polarisation has no part from the electrons, and includes that of the atoms that move around a dopant or vacancy, which isn't ferroelectricity. Space groups hold within 0.012 Å, and coordinations are Hoppe's effective ones. A cell's framework is the bonds of the cations on Ti's sites, up to 1.3 times each one's mean length. The cell counts as its phase while it keeps most of the ideal framework's bonds, gains few others, and keeps roughly its shape, so it may be tilted, distorted, or rebuilt around a dopant.", "known_errors": ["Against measurements, where the first method is judged by marks that were set beforehand. In these checks alone, a cell with any polar distortion counts as having a 1/ε of 0, since none of the measured crystals is ferroelectric.", "1/ε of rutile, anatase, SnO₂ and GeO₂ at room temperature, in r²SCAN+rVV10, PBEsol and the LDA: 7 values are off by a mean 27%, 31% and 21%, or with signs −23%, −31% and −19% (mark 20%). That misses.", "1/ε of rutile, titanates and BaZrO₃ under 50 K, in r²SCAN+rVV10, PBEsol and the LDA: 6 values are off by a mean 32%, 49% and 31%, or with signs −27%, −49% and −2.7% (mark 20%). That misses.", "1/ε between undoped oxides or their axes, in r²SCAN+rVV10, PBEsol and the LDA: 20 changes are off by 23%, 24% and 26% of their mean size (mark 50%); the sign is right in 20, 20 and 20 of 20 (mark 80%). That passes. Scored again afterwards, with each polar cell's own permittivity: 20 changes are off by 24%, 26% and 26% of their mean size; the sign is right in 20, 19 and 20 of 20.", "1/ε with doping or alloying, in rutile, perovskites and MgO, where Al in rutile has only a sign, in r²SCAN+rVV10, PBEsol and the LDA: 7 changes are off by 132%, 122% and 136% of their mean size (mark 50%); the sign is right in 8, 5 and 7 of 10 (mark 80%). That misses. Scored again afterwards, with each polar cell's own permittivity: 7 changes are off by 62%, 72% and 63% of their mean size; the sign is right in 8, 6 and 7 of 10.", "Anatase's soft mode under strain, with no measurement on strained rutile, in r²SCAN+rVV10, PBEsol and the LDA: 3 changes are off by 113%, 121% and 62% of their mean size (mark 50%); the sign is right in 3, 3 and 3 of 3 (mark 100%). That misses.", "SrTiO₃'s permittivity between ±1 MV/cm at room temperature, from a fit that is probably extrapolated, and which of two directions in rutile a field lowers more, in r²SCAN+rVV10, PBEsol and the LDA: 1 value is off by 39%, 54% and 17%, or with signs 39%, 54% and 17% (mark 30%); the sign is right in 1, 1 and 1 of 1 (mark 100%). That misses.", "Undoped oxides' soft modes at room temperature, in r²SCAN+rVV10, PBEsol and the LDA: 11 values are off by a mean 17%, 27% and 15%, or with signs −14%, −27% and −9% (mark 15%). That misses.", "Lattice constants from rutile to RuO₂, IrO₂ and SnO₂, in r²SCAN+rVV10, PBEsol and the LDA: 6 changes are off by 10%, 17% and 16% of their mean size (mark 20%); the sign is right in 6, 6 and 6 of 6 (mark 100%). That passes.", "Undoped oxides' lattice constants at room temperature, in r²SCAN+rVV10, PBEsol and the LDA: 12 values are off by a mean 0.2%, 0.3% and 1.2%, or with signs −0.2%, −0.3% and −1.2% (mark 0.5%). That passes.", "Undoped oxides' optical permittivity, which for the first method is PBEsol's on its structure, in r²SCAN+rVV10, PBEsol and the LDA: 7 values are off by a mean 15%, 16% and 15%, or with signs 15%, 16% and 15% (mark 10%). That misses.", "Undoped oxides' gaps, mostly optical ones, in HSE06, the dielectric-dependent hybrid, r²SCAN+rVV10, PBEsol and the LDA: 18 values are off by a mean 8%, 6%, 29%, 42% and 40%, or with signs −2.6%, 3.0%, −29%, −42% and −40% (mark 10%); 11 changes are off by 38%, 20%, 38%, 48% and 43% of their mean size (mark 50%); the sign is right in 10, 11, 10, 9 and 10 of 11 (mark 80%). That passes.", "Undoped rutile TiO₂ is much too soft here. Its permittivity in r²SCAN+rVV10 is about 270 along a and 440 along c, against a measured 90 and 167 at room temperature, and 115 and 251 at 4 K (Samara and Peercy). So it probably turns polar too readily with strain or dopants. In PBEsol even the stress-free crystal distorts, by its vibration at (½, ½, ¼), which the real one doesn't.", "A ferroelectric cell's permittivity is that of one frozen domain. So a dopant or strain that makes it more polar can lower it here, and yet raise it at room temperature, by bringing the Curie point nearer. No such permittivity has a check against measurements.", "A finer k-mesh moved a soft mode's force constant by up to 0.1 eV/Å² in rutile, anatase and SrTiO₃, which is about 3% of a permittivity of 100, and 30% of one of 1,000. Equivalent axes can differ by as much. Four cases were repeated whole on finer meshes, which moved their gaps by under 1%.", "In the first 63 repeats in Quantum ESPRESSO, with other potentials, PBEsol's 1/ε differed by a median 3%. Soft crystals differed more: KTaO₃'s permittivity was about 330 here and 2,500 there, and BaO's 109 and 75.", "A doped cell is one arrangement, and not an average over them. So the arrangement, and the cell's shape, can decide the sign of a change, and of a trend with the share.", "The learned potential slightly favours polar forms. Of the first 135 cells that were searched again from another seed, two ended lower, by 1 and 4 meV per formula unit. "], "doubts": ["Some of these results are doubtful; see the notes after them."], "static_permittivity_normal_to_the_film": {"r²SCAN+rVV10": 77.4, "PBEsol": 79.7, "LDA": 72.4}, "static_permittivity_along_a_b_c": {"r²SCAN+rVV10": [54.4, 74.5, 109], "PBEsol": [54.0, 72.9, 110], "LDA": [51.2, 69.3, 105]}, "mean_static_permittivity": {"r²SCAN+rVV10": 79.2, "PBEsol": 78.9, "LDA": 75.2}, "principal_static_permittivities": {"r²SCAN+rVV10": [45.5, 77.6, 114], "PBEsol": [43.3, 75.8, 118], "LDA": [43.1, 71.7, 111]}, "optical_permittivity_along_a_b_c": {"PBEsol on the r²SCAN+rVV10 structure": [6.08, 6.31, 6.98], "PBEsol": [5.98, 6.23, 6.92], "LDA": [6.1, 6.33, 7.01]}, "normal to the film": {"static_permittivity's_numerical_range": {"r²SCAN+rVV10": [73.5, 82.0], "PBEsol": [74.6, 86.2], "LDA": [68.9, 76.5]}, "permittivity_between_fields_of_±1_MV_per_cm": {"r²SCAN+rVV10": 84.5, "PBEsol": 88.3, "LDA": 78.4}, "polarisation_gained_in_each_field_uC_per_cm2": {"r²SCAN+rVV10": [6.06, 8.72], "PBEsol": [6.1, 9.37], "LDA": [5.58, 8.14]}, "energy_stored_in_each_field_J_per_cm3": {"r²SCAN+rVV10": [2.93, 4.79], "PBEsol": [2.9, 5.28], "LDA": [2.68, 4.47]}}, "soft_mode_along_a_b_c_per_cm": {"r²SCAN+rVV10": [85, 85, 75], "PBEsol": [70, 70, 70], "LDA": [94, 84, 75]}, "its_share_of_the_ions'_permittivity": {"r²SCAN+rVV10": [0.14, 0.27, 0.28], "PBEsol": [0.23, 0.12, 0.13], "LDA": [0.12, 0.17, 0.24]}, "the_cell's_lowest_and_highest_optical_vibration_per_cm": {"PBEsol": [70, 811]}, "gap_eV": {"r²SCAN+rVV10": 2.41, "PBEsol": 2.03, "LDA": 1.99, "HSE06": 3.63, "dielectric-dependent hybrid": 3.46}, "dielectric-dependent_hybrid's_share_of_exact_exchange": 0.155, "space_group": {"r²SCAN+rVV10": "P1, with a polar distortion", "PBEsol": "P1, with a polar distortion", "LDA": "P1, with a polar distortion"}, "a_b_c_A": {"r²SCAN+rVV10": [4.463, 4.488, 3.161], "PBEsol": [4.472, 4.493, 3.155], "LDA": [4.43, 4.449, 3.14]}, "angles_deg": {"r²SCAN+rVV10": [90.0, 90.0, 88.1], "PBEsol": [90.1, 90.1, 87.8], "LDA": [90.1, 90.1, 88.2]}, "volume_per_formula_unit_A3": {"r²SCAN+rVV10": 31.64, "PBEsol": 31.67, "LDA": 30.93}, "mean_polar_shift_of_Ti_along_a_b_c_A": {"r²SCAN+rVV10": [0.105, 0.047, -0.086], "PBEsol": [0.117, 0.054, -0.092], "LDA": [0.111, 0.047, -0.086]}, "polarisation_of_the_ions'_shifts_by_formal_charges_uC_per_cm2": {"r²SCAN+rVV10": 17.7, "PBEsol": 19.6, "LDA": 18.5}, "as_a_film": {"normal_along_a_b_c": [0.71, 0.71, 0.0], "electrode's_a_c_A": {"r²SCAN+rVV10": [4.474, 3.161], "PBEsol": [4.472, 3.154], "LDA": [4.44, 3.14]}, "strain_of_a_c_that_sets_the_plane_percent": {"r²SCAN+rVV10": [-2.33, 6.29], "PBEsol": [-2.65, 6.28], "LDA": [-2.42, 6.58]}, "mean_stress_in_the_plane_GPa": {"r²SCAN+rVV10": 6.5, "PBEsol": 5.4, "LDA": 7.1}, "energy_over_the_stress-free_cell_meV_per_formula_unit": {"r²SCAN+rVV10": 106.1, "PBEsol": 98.8, "LDA": 111.5}}, "what_explains_them_in_r²SCAN+rVV10": {"by_element": {"Ga": {"mean_bond_A": 1.939, "shortest_bond_A": 1.873, "coordination": 4.9, "largest_shift_A": 0.37, "mean_PBEsol_born_charge_along_a_b_c_e": [3.2, 3.3, 4.04]}, "Ti": {"mean_bond_A": 1.944, "shortest_bond_A": 1.772, "coordination": 5.4, "largest_shift_A": 0.35, "mean_PBEsol_born_charge_along_a_b_c_e": [5.6, 5.91, 6.38]}, "O": {"largest_shift_A": 0.28, "mean_PBEsol_born_charge_along_a_b_c_e": [-2.66, -2.8, -3.09]}}, "framework's_bonds": {"ideal": 45, "lost": 0, "new": 0}, "cations_on_the_sites_beside_each_anion_vacancy": ["Ga Ga Ti"], "valence_edge": {"over_the_mean_potential_at_the_oxygen_cores_eV": 122.65, "elements'_shares": {"O": 0.99}}, "conduction_edge": {"over_the_mean_potential_at_the_oxygen_cores_eV": 125.05}}, "changes": {"from": "rutile TiO₂ with 2 Ga for Ti and 1 O vacancy in 8 formula units, in the lowest arrangement found, as a (110) film at 0% biaxial strain", "1000 over the static permittivity normal to the film": {"r²SCAN+rVV10": 1.0, "PBEsol": 2.3, "LDA": 1.2, "methods_agree_on_the_sign": "yes"}, "1000 over the mean static permittivity": {"r²SCAN+rVV10": 7.1, "PBEsol": 2.1, "LDA": 3.5, "methods_agree_on_the_sign": "yes"}, "the permittivity between fields of ±1 MV/cm normal to the film": {"r²SCAN+rVV10": -3.9, "PBEsol": -13.7, "LDA": -0.9, "methods_agree_on_the_sign": "too close to tell"}, "the gap, in eV": {"r²SCAN+rVV10": -0.04, "PBEsol": -0.04, "LDA": -0.04, "HSE06": -0.06, "dielectric-dependent hybrid": -0.08, "methods_agree_on_the_sign": "yes"}}, "wholly_in_r²SCAN+rVV10": {"method": "The same structure and force constants, with r²SCAN+rVV10's own optical permittivity and Born charges, from finite fields on a k-mesh of their own. In tests in PBEsol, such meshes made the optical permittivity 2 to 3% too low.", "static_permittivity_along_a_b_c": [52.2, 71.4, 104], "optical_permittivity_along_a_b_c": [5.33, 5.51, 6.19]}, "r²SCAN+rVV10_structure": {"cell_A": [[4.522, 4.573, -0.02], [4.402, -4.403, 0.0], [-4.474, -0.097, -6.312]], "fractional_positions": {"Ga": "0.3893 0.8611 0.7226; 0.9376 0.9962 0.9970", "Ti": "0.1454 0.6385 0.2545; 0.8841 0.3943 0.7780; 0.2662 0.2740 0.4969; 0.6756 0.1424 0.2920; 0.7697 0.7657 0.5013; 0.4986 0.4725 0.9944", "O": "0.3695 0.1768 0.7509; 0.3680 0.5678 0.7430; 0.0506 0.7439 0.4884; 0.4467 0.7398 0.4834; 0.1197 0.3117 0.2424; 0.1182 0.9243 0.2347; 0.1961 0.4986 0.9999; 0.8758 0.0676 0.7545; 0.8758 0.6822 0.7546; 0.5616 0.2512 0.5046; 0.9584 0.2513 0.5088; 0.6147 0.4214 0.2434; 0.6493 0.9990 0.0028; 0.6224 0.8228 0.2526; 0.8018 0.4970 0.9993"}}, "notes_on_the_results": {"doubts": ["The dopants have one of several orientations to the film, the same at every strain. In the stress-free cell, PBEsol's permittivity is 97.8 normal to this plane, and 97.8 to 125 over the planes that are equivalent without dopants or distortions.", "Since the film keeps the shear of its dopants' order, lengths in its plane differ by up to 1.6% in r²SCAN+rVV10 from those of an unsheared film on that electrode, whose permittivity could differ by tens of percent.", "In r²SCAN+rVV10, PBEsol and the LDA the cell is polar, so its permittivity may be a frozen ferroelectric's, and far from that at room temperature."]}, "run_times": ["a search with the learned potential PET-MAD, 3 runs (12 to 23 atoms): 35 to 77 s each on 16 vCPUs (AMD EPYC, Intel Xeon).", "a search with the learned potential PET-MAD (23 atoms): 175 s on 32 vCPUs (AMD EPYC).", "PBEsol relaxation in VASP, 11 runs (12 to 23 atoms): 170 to 576 s each on 16 vCPUs (AMD EPYC, Intel Xeon).", "PBEsol forces on displaced atoms in VASP, 20 runs (23 atoms): 584 to 2,143 s each on 16 vCPUs (AMD EPYC, Intel Xeon).", "r²SCAN+rVV10 relaxation in VASP, 5 runs (12 to 23 atoms): 886 to 1,817 s each on 16 vCPUs (AMD EPYC).", "PBEsol permittivity and Born charges by perturbation theory in VASP, 4 runs (23 atoms): 723 to 1,262 s each on 16 vCPUs (AMD EPYC, Intel Xeon).", "r²SCAN+rVV10 forces on displaced atoms in VASP, 14 runs (23 atoms): 464 to 1,644 s each on 16 vCPUs (AMD EPYC, Intel Xeon).", "r²SCAN+rVV10 forces on a crystal that slides across the grid in VASP, 4 runs (23 atoms): 505 to 1,558 s each on 16 vCPUs (AMD EPYC).", "r²SCAN+rVV10 relaxation under constant forces in VASP, 7 runs (23 atoms): 793 to 1,946 s each on 16 vCPUs (AMD EPYC).", "PBEsol relaxation under constant forces in VASP, 4 runs (23 atoms): 227 to 706 s each on 16 vCPUs (AMD EPYC, Intel Xeon).", "LDA relaxation in VASP, 3 runs (12 to 23 atoms): 208 to 571 s each on 16 vCPUs (AMD EPYC, Intel Xeon).", "LDA forces on displaced atoms in VASP, 4 runs (23 atoms): 385 to 1,053 s each on 16 vCPUs (AMD EPYC).", "LDA permittivity and Born charges by perturbation theory in VASP, 2 runs (23 atoms): 772 to 803 s each on 16 vCPUs (AMD EPYC).", "LDA relaxation under constant forces in VASP, 4 runs (23 atoms): 217 to 398 s each on 16 vCPUs (AMD EPYC).", "r²SCAN+rVV10 levels on a fine mesh in VASP (23 atoms): 466 s on 16 vCPUs (Intel Xeon).", "PBEsol levels on a fine mesh in VASP, 3 runs (23 atoms): 160 to 219 s each on 16 vCPUs (AMD EPYC, Intel Xeon).", "LDA levels on a fine mesh in VASP (23 atoms): 256 s on 16 vCPUs (AMD EPYC).", "HSE06 single point in VASP, 2 runs (23 atoms): 617 to 643 s each on 32 vCPUs (AMD EPYC, Intel Xeon).", "dielectric-dependent hybrid single point in VASP (23 atoms): 632 s on 32 vCPUs (AMD EPYC).", "r²SCAN+rVV10 permittivity and Born charges in finite fields in VASP (23 atoms): 1,148 s on 32 vCPUs (AMD EPYC)."]}